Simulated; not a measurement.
{"formula": "TaFeB4", "space_group": "P6/mmm", "property": "optical response and colour of a metal", "method": {"name": "r²SCAN", "program": "dft", "known_error": "In our tests on 21 metals, its reflectance near 633 nm missed the measured one by 4 percentage points in the median, but by 19 to 28 in copper, TiN and AuAl₂, and in an earlier test by 38 in VN."}, "notes": ["The spectrum is that of independent particles, without local fields or spin–orbit coupling. The free electrons' damping isn't calculated, but taken as 0.1 eV. The transitions between bands are smeared by 0.1 eV, and their lifetimes, which would smooth peaks and dips, are left out.", "A reflectance is a flat surface's at normal incidence, and the colour is that of its mirror reflection in daylight. They and ε are means over polarisations. The film is free-standing and has that mean ε, and the sunlight is AM1.5G. The sphere is far smaller than the wavelength, and a value for a range is a mean over photon energy. The dip is the lowest clear local minimum from 390 to 750 nm, and its place is only rough.", "These are the figures of the magnetic order that is given, and can change much with that order. The plasma energy and colour can be far off if the moments are false. Its magnetic order, with its orbitals, has less symmetry than the structure, and so adds to any difference between polarisations. Domains, or warmth, would average that part out.", "The lowest plasmon is taken as the first energy at which ε₁ rises through zero with an ε₂ under 2, or under 5 if that zero is sharp. The strongest peak of energy loss can lie far higher. Over 8 eV ε₁ often grazes zero, so the plasmon can be many eV wide, and another zero could have counted. Its energy hasn't been tested against measurement.", "The remaining notes are on the crystal's structure and ground state.", "r²SCAN puts the magnetic metals Cr, Fe and Co too low in energy beside many of their compounds, so one that has been made can seem unstable, most of all where that element is among its competing phases.", "r²SCAN can give a metal moments that are too large, or that the real one lacks, and can choose the wrong order."], "caution": "The crystal's structure or ground state is in some doubt; see the notes after the results.", "structure": {"cell": {"a": 3.04, "c": 6.41}, "sites": [["Ta", "1a", 0, 0, 0], ["Fe", "1b", 0, 0, 0.5], ["B", "4h", "1/3", "2/3", 0.2613]], "relaxed_in": "r²SCAN", "starting_structure": "a calculated one from the Open Quantum Materials Database"}, "values": {"unscreened_plasma_energy_of_free_electrons_eV": 2.68, "polarisation_of_plasmon_and_onset": "along c", "lowest_plasmon_eV": 23.06, "interband_onset_eV": null, "reflectance_percent": {"450 nm": 56, "550 nm": 51, "633 nm": 52, "650 nm": 53}, "permittivity_at_633_nm": {"ε1": 6.1, "ε2": 23}, "dip_in_reflectance": {"wavelength_nm": 580, "reflectance_percent": 51}, "interband_ε2": {"0.5 eV": 37, "0.75 eV": 43, "1 eV": 33, "1.25 eV": 33, "1.5 eV": 26, "2 eV": 22, "3 eV": 18, "5 eV": 8.5}, "colour_CIELAB": {"L*": 77, "a*": 2, "b*": -4, "C*": 4}, "sunlight_absorbed_by_an_opaque_piece_percent": 45, "daylight_through_a_10_nm_film_percent": 20, "width_of_hyperbolic_range_eV": null, "absorption_of_a_small_sphere_in_water_um2_per_um3": {"400 to 700 nm": 11, "700 to 1350 nm": 4.4}, "mean_interband_ε2_from_800_to_2500_nm": 35}, "ground_state": {"method": "r²SCAN", "program": "dft", "energy_above_hull_meV_per_atom": 133, "magnetic_order": "antiferromagnetic"}, "notes_on_the_results": {"notes": ["The plasmon is given for light polarised along c, where the crystal conducts best. That polarisation's ε₁ first rises through zero at 0.49 eV, but with an ε₂ of 50 that is too damped to count as a plasmon. The lowest zero that is sharp, or has little loss, is the plasmon at 23.06 eV.", "Up to 8 eV, the mean ε₂ of the transitions between bands has a local peak of 9.7 at 6.2 eV. For light polarised along c, the ε₂ of the transitions between bands is already over 1 at 0.3 eV, the lowest energy that is looked at, so no onset is given. A clear window, in which it stays under 1 just above the plasmon, is looked for only where the plasmon lies under 5 eV.", "At 633 nm, depending on the polarisation, the reflectance runs from 51 to 53%, a contrast of 2 points.", "The absorption of a small sphere of it in water has no strong, clear peak between 0.5 and 5 eV, but rises to 46 μm² per μm³ by 5 eV. The sphere's plasmon needs ε₁ near −3.5 and a small ε₂.", "From 4.01 eV to 4.58 eV, ε₁ is negative for one polarisation and positive for another, and that is the widest of several such stretches. But to count as hyperbolic it has to be larger in size than ε₂ in both, and no such range is 0.05 eV wide. Within that stretch it comes nearest at 4.20 eV, where ε is 1.6 + 9.8i across c and −1.9 + 11i along c.", "The order of its spins splits polarisations that the structure makes alike, so its contrast between polarisations and any hyperbolic range may owe something to that order, and aren't given as values.", "The remaining notes are on the crystal's structure and ground state.", "In its magnetic order, a distortion strains the crystal by up to 0.2%, which is averaged out in the structure that is given."]}, "run_times": {"this_property": ["r²SCAN single point with independent-particle optics (12 atoms, 1,024 k-points, 100 bands, k·p interpolation between the k-points, spin-polarised): 1.8 min on 16 vCPUs (Intel Xeon)."]}}